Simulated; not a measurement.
{"formula": "Ta3Fe4Ga", "space_group": "R-3m", "property": "magnetocrystalline anisotropy and orbital moments", "method": {"name": "r²SCAN with spin–orbit coupling, in the projected form, by second variation, summed by tetrahedra, without the spins' canting", "program": "dft", "known_error": "On 20 ferromagnetic metals in our tests, given their measured structures and orders, it had the measured easy direction for 16 and the anisotropy constant within a factor of two for 10, but another order can reverse its sign. r²SCAN has no unique form for spins that can tilt. On 60 random magnets with small cells, in the DFT code but with smearing, older PAW data and coarser k-meshes, the spin–orbit part in its multicollinear form, which we trust less, differed from the projected form's by a median of 21%, and had the other sign for 6."}, "notes": ["With so heavy an element, second variation can be a third off a self-consistent result.", "The anisotropy is for 0 K, and includes the dipolar energy. We haven't tested the orbital moments against measurements.", "The remaining notes are on the crystal's structure and ground state.", "r²SCAN puts the magnetic metals Cr, Fe and Co too low in energy beside many of their compounds, so one that has been made can seem unstable, most of all where that element is among its competing phases.", "r²SCAN can give a metal moments that are too large, or that the real one lacks, and can choose the wrong order."], "caution": "The crystal's structure or ground state is in some doubt; see the notes after the results.", "structure": {"cell": {"a": 4.254, "c": 21.06}, "sites": [["Ta", "3a", 0, 0, 0], ["Ta", "6c", 0, 0, 0.2454], ["Fe", "6c", 0, 0, 0.1228], ["Fe", "6c", 0, 0, 0.3739], ["Ga", "3b", 0, 0, 0.5]], "relaxed_in": "r²SCAN", "starting_structure": "a calculated one from the Alexandria database"}, "values": {"anisotropy_constant_MJ_per_m3": 2.03, "anisotropy_energy_meV_per_magnetic_atom": 0.35, "easy_axis": "[0.50 1 −0.20]", "hard_axis": "a", "direction_is_clear_of_the_k_point_error": true, "orbital_moments_μB": {"spins along [0.50 1 −0.20]": {"Ta2": -0.002, "Fe1": 0.039, "Fe2": 0.051}, "spins along [0.50 1 0.15]": {"Ta2": -0.001, "Fe1": 0.032, "Fe2": 0.037}}}, "ground_state": {"method": "r²SCAN", "program": "dft", "energy_above_hull_meV_per_atom": 77, "magnetic_order": "antiferromagnetic"}, "notes_on_the_results": {"notes": ["In the calculated order, spins are opposed in 1/3 of the Fe2–Fe2 pairs at 2.99 Å and in 1/3 of the Fe1–Fe2 pairs at 3.00 Å. An element's sites are numbered as they come in the structure. The real crystal's pattern can be another.", "Spin–orbit coupling is added to the collinear state by second variation. In r²SCAN the spin moments within atomic spheres are Fe1 ±1.50, Fe2 ±1.63 μB.", "The easiest direction is [0.50 1 −0.20]. Spins along [0.50 1 0.15] cost 0.347 meV per magnetic atom more, and along a, the hardest, 0.999. The barrier between the first two is K = 2.03 MJ/m³, to within about 0.25 from the k-points and how they are summed. The order has less symmetry than the crystal, and this is for the domain whose spins are reversed by the shortest step along [110] and kept by that along a.", "In meV per magnetic atom, the energy along [0.50 1 0.15] less that along [0.50 1 −0.20] is made of +0.46 from spin–orbit coupling in second variation with smearing, −0.09 from removing the smearing and −0.02 from the dipolar fields between the atoms (without a sample's shape). Half the change in each element's spin–orbit energy is Ta +0.52, Fe −0.03, Ga +0.02. That splits what two elements cause together equally between them, and would add up to the first part if second order were exact.", "Orbital moments are means over a site's atoms, projected on orthogonalised (Löwdin) atomic orbitals, in second variation, and positive where parallel to the atom's spin.", "The dipolar part is summed over the spin density of the run without spin–orbit coupling. It leaves out each atom's field on itself, taking an atom to be all the points that lie nearest to it. With touching spheres as the atoms, it would be −0.022 meV per magnetic atom, in place of −0.023.", "In its projected form, r²SCAN sees the spin density only along the direction that is being tested, so a tilt of the spins away from that direction has no exchange field. Symmetry lets the spins cant when they lie along some of these directions. The projected form leaves out the energy of that canting, which can exceed the whole anisotropy, and reverse its sign.", "The finest k-mesh has 4,860 points. The directions' energies are summed on it by tetrahedra, which have no smearing but converge more slowly with the k-mesh. The density, the spin and orbital moments and the elements' shares have a Gaussian smearing of 0.1 eV. The PAW data and the cutoff, of 561 eV, are the defaults of the DFT code.", "The remaining notes are on the crystal's structure and ground state.", "In its magnetic order, a distortion strains the crystal by up to 2.1%, which is averaged out in the structure that is given."]}, "run_times": {"this_property": ["r²SCAN single point (16 atoms, 180 k-points, spin-polarised): 45 s on 16 vCPUs (Intel Xeon).", "NumPy and SciPy, dipolar sum over the spin density: 7 s on 16 vCPUs (Intel Xeon).", "r²SCAN single point with force-theorem magnetic anisotropy, continued from the converged state, 2 runs (16 atoms, 180 k-points, spin-polarised): 7.5 min (1,440-point k-mesh for the non-self-consistent bands) and 18 min (4,860-point k-mesh for the non-self-consistent bands) on 16 vCPUs (Intel Xeon).", "Together these used 6.9 vCPU-hours."]}}